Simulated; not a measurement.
{"formula": "TiTaMo", "space_group": "Cm", "property": "Bader charges", "method": {"name": "r²SCAN, with Bader's analysis of the density", "program": "our DFT code", "known_error": "In our tests on over 100 crystals, our DFT code's and VASP's mean charges of an element differed by 0.01 e in the median, and by about 0.3 e at most, in perchlorates, where our DFT code's match a calculation with all the electrons."}, "notes": ["Sites are numbered by element in the order of the structure's list, and are given only where an element's atoms differ by 0.05 e or more.", "A Bader charge is not an oxidation state: in a salt it's usually smaller, and in an alloy it also counts how the atoms share the space.", "Our own script averages the atoms' charges, and gives any maximum of the density on a bond between two like atoms of a non-metal or metalloid to those atoms.", "Electrons between the atoms, as in an electride, count as an atom's unless the density has a maximum there.", "The values leave out spin–orbit coupling."], "caution": "The crystal's structure or ground state is in some doubt; see the notes after the results.", "values": {"mean_charges_e": {"Ti": 1.07, "Ta": -0.08, "Mo": -0.99}, "charges_of_unlike_sites_e": {"Mo1": -0.93, "Mo2": -1.04}, "mean_basin_volumes_Å3": {"Ti": 11.1, "Ta": 18.9, "Mo": 20.2}}, "structure": {"cell": {"a": 9.725, "b": 4.473, "c": 5.64, "beta": 125.13}, "sites": [["Ti", "2a", 0, 0, 0], ["Ti", "2a", 0.3438, 0, 0.1618], ["Ta", "2a", 0.0365, 0, 0.5297], ["Ta", "2a", 0.6929, 0, 0.3661], ["Mo", "2a", 0.3578, 0, 0.6813], ["Mo", "2a", 0.6772, 0, 0.8489]], "relaxed_in": "r²SCAN", "starting_structure": "a calculated one from the Alexandria database"}, "ground_state": {"method": "r²SCAN", "program": "our DFT code", "energy_above_hull_meV_per_atom": 34, "magnetic_order": "none"}, "notes_on_the_results": {"notes": ["The remaining notes are on the crystal's structure and ground state.", "Another structure of this formula, one from OQMD in space group C2/m, lies 27 meV per atom below the crystal."]}, "run_times": {"this_property": ["Our DFT code, r²SCAN single point with Bader charges (6 atoms, 972 k-points): 82 s on 4 vCPUs (Intel Xeon)."]}}